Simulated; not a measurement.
{"material": "amorphous SiO₂/largely crystalline HfO₂ with an oxide layer of 50% Ag and 50% Ge", "family": "dipole layers between amorphous silica and largely crystalline hafnia", "design": {"dopant": "Ag", "codopant": "Ge", "share": 50}, "added_cations_1e14_per_cm2": {"Ag": 3.63, "Ge": 3.63}, "method": "Learned potentials made this structure. NEP89 quenched the two films, and PET-MAD relaxed them, and then, with every mass set to 25 u, melted the middle of the stack at 5000 K, held it at 3200 K for 4.5 ps, cooled it to 1400 K in 9 ps and then to 100 K, and relaxed it. r²SCAN at 500 eV (PAW, Γ point, dipole correction) then relaxed it for up to 12 steps, towards 0.12 eV/Å. Atoms tagged 0 stayed where the potentials put them, and those tagged 2 moved as one body. The undoped stacks' and crystalline oxides' values were calculated beforehand in the DFT code, with the same PAW files. A threshold shift is the vacuum step of a blank, which is the same stack with a layer of HfO₂, less this stack's.", "check_against_measurements": "This method missed its check: for six elements, differences between mean shifts were 0.32 V off, where 0.25 was allowed and predicting no change gives 0.44. That supports a large change's direction, and not its size. The other quantities are unchecked. No measured shift was compared for Ag. No measured shift was compared for Ge.", "limits": "There is no silicon channel, gate metal or fixed charge, and the layer was put at the interface by hand. The potentials have no explicit long-range electrostatics. PET-MAD's energies favour large dipoles more than r²SCAN's do, so it probably exaggerates differences between layers. The slab's free faces can set its gap. The melt's height is fixed by an assumed volume for each oxide, which the added thickness mostly repeats.", "note": "This is one small glass. Its step scatters from glass to glass by 0.6 to 1.2 V, depending on the layer, so only the mean of many is a prediction. A state's shares are as the DFT code divides it among the atoms, and another division would give other shares.", "zero_of_the_shifts": "The blank only adds HfO₂ to HfO₂, which should shift nothing, yet its vacuum step lies 0.26 ± 0.05 V from that of the stack with no layer, for an unknown cause. So the zero of these shifts is unsure by about that much, and those from the blank were mostly more negative than the measured ones.", "threshold_shift_of_all_cells_V": {"mean": -0.768, "standard_error": 0.079, "cells": 123, "mean_from_the_stack_with_no_layer": -0.512}, "r2SCAN": {"vacuum_step_hafnia_less_silica_eV": -1.444, "slab_gap_eV": 3.001, "highest_filled_state_shares": {"O": 0.33, "Si": 0.01, "Hf": 0.01, "Ge": 0.0, "Ag": 0.64}, "lowest_empty_state_shares": {"O": 0.52, "Si": 0.05, "Hf": 0.08, "Ge": 0.07, "Ag": 0.28}, "threshold_shift_V": 0.149, "largest_force_left_eV_per_angstrom": 0.64, "dopants": {"Ag": {"effective_coordination_number": 2.93, "oxygen_bond_angstrom": 2.269, "share_of_its_oxygens_on_Si": 0.55, "share_of_its_oxygens_on_Hf": 0.45}, "Ge": {"effective_coordination_number": 4.17, "oxygen_bond_angstrom": 1.765, "share_of_its_oxygens_on_Si": 0.38, "share_of_its_oxygens_on_Hf": 0.56}}, "Si_O_Si_bridges": 44, "oxygens_on_one_Si": 8, "O_O_bonds": 0}, "structure_from_the_learned_potentials": {"cell_angstrom": [10.5, 10.5, 29.0], "elements": "O O Si O O O O Si O O O Si O O O Si O Si Si O O O O O O O Si O Si Si O O O Si O O Si O Si O Si O O O O Si O O Si O Si O O O O Si O O Si O O Si Si O O Si Si O Si Si O O O O Hf O O O O O O O O O Hf Hf O Hf Hf O O Hf O Hf O O O Hf O Hf Hf O O O O O O Hf Hf O O O Hf Hf O O Hf O Hf O O Hf O O O Hf O O O O Hf Hf O Hf O O O Hf O O O O Hf Hf O O O O O O Ge O Ge Ge O Ag Ag Ag O Ag O Ge", "tags": "100010011000011001001011001001101010111110011001111100111000010011110011221211122212221211122112112121212221221112121211222212211112221121112121111111111111111111", "positions_angstrom": [[6.366, 9.072, 10.109], [10.329, 9.98, 5.68], [3.38, 1.358, 6.383], [6.757, 5.049, 8.576], [0.509, 9.416, 10.327], [6.169, 8.656, 5.879], [4.841, 9.188, 8.062], [3.524, 9.142, 12.078], [8.027, 3.043, 13.038], [3.032, 5.545, 5.454], [8.821, 7.913, 5.756], [7.364, 7.682, 6.423], [7.902, 3.769, 6.608], [8.404, 7.366, 10.396], [2.936, 2.41, 10.451], [0.332, 0.782, 6.498], [10.494, 8.426, 7.788], [4.114, 2.125, 9.382], [10.331, 9.633, 8.877], [9.469, 2.91, 8.604], [9.184, 3.999, 10.855], [4.723, 3.605, 9.204], [4.964, 5.958, 10.446], [5.152, 0.925, 9.77], [10.488, 4.592, 6.899], [1.016, 7.548, 5.489], [9.424, 2.543, 10.169], [3.54, 8.05, 6.117], [9.413, 3.357, 7.043], [4.254, 6.194, 11.906], [2.674, 5.997, 11.695], [0.295, 0.471, 8.101], [0.442, 2.066, 10.455], [10.304, 8.426, 6.158], [4.278, 7.749, 12.393], [1.853, 0.997, 6.062], [0.268, 9.502, 11.94], [8.307, 5.783, 12.472], [5.783, 10.437, 13.832], [8.426, 1.505, 10.897], [1.541, 3.237, 10.535], [9.912, 2.078, 6.176], [6.963, 6.157, 6.119], [6.613, 4.114, 11.084], [1.209, 4.418, 9.42], [3.625, 4.202, 6.221], [1.872, 6.428, 7.62], [1.879, 9.275, 12.444], [7.726, 8.5, 9.452], [3.729, 9.426, 10.497], [5.774, 4.686, 9.823], [1.372, 3.878, 12.022], [3.558, 1.579, 7.99], [3.666, 2.724, 5.531], [6.891, 0.221, 12.683], [5.021, 9.8, 9.57], [4.345, 10.128, 13.072], [4.324, 0.111, 5.916], [2.386, 6.914, 6.136], [5.187, 4.408, 6.588], [7.48, 7.823, 8.022], [9.258, 6.871, 11.671], [4.714, 9.126, 6.46], [2.556, 3.998, 7.444], [9.746, 8.264, 12.443], [1.292, 5.469, 12.308], [8.006, 4.233, 11.927], [5.323, 1.316, 14.636], [6.7, 4.818, 6.965], [1.29, 4.928, 7.856], [1.05, 5.81, 13.866], [8.742, 9.731, 9.211], [6.482, 5.87, 23.481], [1.232, 8.624, 21.721], [3.263, 3.368, 18.238], [1.224, 5.897, 21.529], [10.194, 7.064, 18.738], [10.293, 1.828, 19.167], [10.287, 9.832, 15.621], [4.736, 8.626, 21.709], [4.734, 0.651, 21.524], [6.482, 0.62, 23.477], [6.234, 9.383, 15.023], [2.98, 5.872, 23.475], [9.985, 9.744, 22.018], [8.23, 1.907, 23.114], [2.728, 1.507, 18.66], [8.231, 7.156, 23.111], [1.203, 0.351, 19.376], [5.041, 2.468, 19.054], [10.362, 4.751, 16.285], [4.732, 1.909, 23.108], [4.731, 3.375, 21.718], [4.666, 0.432, 19.358], [6.524, 4.73, 19.939], [9.982, 8.309, 23.546], [3.839, 2.678, 16.407], [8.454, 0.716, 19.354], [6.48, 8.312, 23.533], [4.654, 6.231, 19.428], [4.732, 7.161, 23.102], [4.775, 4.879, 17.892], [6.48, 3.061, 23.542], [7.967, 2.418, 18.359], [1.228, 3.372, 21.718], [9.979, 5.867, 23.481], [8.238, 8.621, 21.721], [9.858, 8.554, 17.258], [9.977, 4.491, 22.011], [9.978, 3.059, 23.538], [6.355, 7.186, 19.414], [9.903, 4.756, 19.824], [8.199, 6.34, 19.233], [2.978, 4.492, 22.011], [9.891, 9.847, 19.867], [2.985, 8.311, 23.532], [2.966, 8.385, 17.301], [9.985, 0.619, 23.49], [9.854, 3.558, 17.854], [3.088, 4.706, 19.936], [2.979, 3.06, 23.538], [2.985, 9.744, 22.007], [8.237, 0.645, 21.533], [4.733, 5.896, 21.525], [9.737, 7.319, 15.664], [1.23, 1.908, 23.11], [2.986, 0.62, 23.475], [5.64, 0.534, 17.312], [7.935, 7.94, 17.702], [6.602, 10.335, 19.792], [6.449, 3.71, 18.322], [6.482, 4.492, 22.012], [8.228, 3.368, 21.718], [1.229, 7.158, 23.11], [10.162, 2.154, 16.469], [3.363, 10.154, 16.134], [8.229, 5.895, 21.529], [1.194, 5.79, 19.41], [1.813, 7.042, 16.316], [2.832, 7.073, 18.935], [1.227, 0.649, 21.529], [2.954, 9.955, 20.015], [6.488, 9.744, 22.007], [6.18, 8.898, 17.141], [0.173, 6.185, 11.377], [8.594, 10.393, 17.393], [8.309, 1.008, 14.577], [1.38, 4.164, 18.205], [4.909, 5.323, 13.081], [4.809, 7.545, 16.611], [0.513, 6.121, 15.513], [4.604, 9.096, 18.422], [4.414, 1.063, 16.153], [8.398, 1.232, 12.728], [10.055, 0.292, 12.611], [4.895, 6.39, 14.891], [8.28, 8.546, 14.389], [5.25, 3.334, 13.757], [8.086, 4.94, 17.826], [1.736, 10.035, 14.64], [1.214, 9.392, 17.919], [9.343, 0.767, 15.927]]}, "structure_after_r2SCAN": {"cell_angstrom": [10.5, 10.5, 29.0], "elements": "O O Si O O O O Si O O O Si O O O Si O Si Si O O O O O O O Si O Si Si O O O Si O O Si O Si O Si O O O O Si O O Si O Si O O O O Si O O Si O O Si Si O O Si Si O Si Si O O O O Hf O O O O O O O O O Hf Hf O Hf Hf O O Hf O Hf O O O Hf O Hf Hf O O O O O O Hf Hf O O O Hf Hf O O Hf O Hf O O Hf O O O Hf O O O O Hf Hf O Hf O O O Hf O O O O Hf Hf O O O O O O Ge O Ge Ge O Ag Ag Ag O Ag O Ge", "tags": "100010011000011001001011001001101010111110011001111100111000010011110011221211122212221211122112112121212221221112121211222212211112221121112121111111111111111111", "positions_angstrom": [[6.336, 9.096, 10.098], [10.329, 9.98, 5.68], [3.38, 1.358, 6.383], [6.757, 5.049, 8.576], [0.542, 9.399, 10.299], [6.169, 8.656, 5.879], [4.841, 9.188, 8.062], [3.488, 9.259, 12.013], [8.061, 3.06, 12.968], [3.032, 5.545, 5.454], [8.821, 7.913, 5.756], [7.364, 7.682, 6.423], [7.902, 3.769, 6.608], [8.307, 7.378, 10.415], [2.937, 2.428, 10.459], [0.332, 0.782, 6.498], [10.494, 8.426, 7.788], [4.111, 2.132, 9.38], [10.331, 9.633, 8.877], [9.469, 2.91, 8.604], [9.167, 4.067, 10.812], [4.723, 3.605, 9.204], [5.02, 6.038, 10.378], [5.165, 0.951, 9.759], [10.488, 4.592, 6.899], [1.016, 7.548, 5.489], [9.443, 2.611, 10.159], [3.54, 8.05, 6.117], [9.413, 3.357, 7.043], [4.222, 6.364, 11.776], [2.661, 6.243, 11.345], [0.295, 0.471, 8.101], [0.446, 2.163, 10.544], [10.304, 8.426, 6.158], [4.295, 7.899, 12.304], [1.853, 0.997, 6.062], [0.282, 9.514, 11.903], [8.326, 5.812, 12.483], [5.775, 10.592, 13.655], [8.424, 1.543, 10.783], [1.573, 3.307, 10.558], [9.912, 2.078, 6.176], [6.963, 6.157, 6.119], [6.599, 4.168, 11.096], [1.211, 4.433, 9.412], [3.625, 4.202, 6.221], [1.872, 6.428, 7.62], [1.874, 9.347, 12.434], [7.694, 8.518, 9.448], [3.666, 9.512, 10.422], [5.768, 4.71, 9.812], [1.489, 4.064, 12.0], [3.558, 1.579, 7.99], [3.666, 2.724, 5.531], [6.873, 0.256, 12.479], [5.005, 9.831, 9.55], [4.311, 10.286, 12.957], [4.324, 0.111, 5.916], [2.386, 6.914, 6.136], [5.187, 4.408, 6.588], [7.48, 7.823, 8.022], [9.226, 6.909, 11.641], [4.714, 9.126, 6.46], [2.556, 3.998, 7.444], [9.748, 8.29, 12.399], [1.352, 5.687, 12.104], [8.012, 4.284, 11.912], [5.422, 1.573, 14.292], [6.7, 4.818, 6.965], [1.29, 4.928, 7.856], [1.197, 6.207, 13.627], [8.744, 9.724, 9.226], [6.672, 6.57, 23.066], [1.422, 9.324, 21.305], [3.451, 3.972, 17.8], [1.413, 6.596, 21.114], [10.432, 7.717, 18.435], [10.51, 2.38, 18.49], [10.659, 10.936, 15.799], [4.926, 9.325, 21.293], [4.924, 1.35, 21.108], [6.672, 1.319, 23.061], [6.24, 9.624, 14.897], [3.169, 6.571, 23.06], [10.174, 10.443, 21.603], [8.42, 2.606, 22.698], [2.951, 2.084, 18.18], [8.421, 7.855, 22.695], [1.421, 0.962, 18.933], [5.207, 3.123, 18.677], [10.54, 5.597, 16.097], [4.922, 2.608, 22.692], [4.92, 4.074, 21.303], [4.827, 1.106, 18.972], [6.632, 5.478, 19.5], [10.172, 9.008, 23.13], [3.994, 3.186, 15.974], [8.596, 1.348, 18.997], [6.67, 9.011, 23.117], [4.889, 6.896, 18.902], [4.921, 7.86, 22.687], [4.94, 5.439, 17.423], [6.669, 3.76, 23.127], [8.116, 3.132, 18.332], [1.418, 4.071, 21.302], [10.169, 6.566, 23.066], [8.428, 9.32, 21.305], [10.101, 9.313, 17.044], [10.167, 5.19, 21.595], [10.168, 3.758, 23.123], [6.571, 7.961, 18.962], [10.07, 5.394, 19.421], [8.435, 6.982, 18.832], [3.168, 5.192, 21.595], [10.087, 10.491, 19.424], [3.175, 9.01, 23.116], [3.214, 8.95, 16.936], [10.175, 1.318, 23.074], [9.981, 4.237, 17.49], [3.31, 5.335, 19.507], [3.169, 3.76, 23.122], [3.175, 10.443, 21.592], [8.427, 1.344, 21.117], [4.923, 6.595, 21.11], [10.328, 8.24, 15.367], [1.42, 2.607, 22.694], [3.176, 1.319, 23.059], [5.788, 1.115, 16.985], [8.257, 8.448, 17.326], [6.777, 10.904, 19.384], [6.623, 4.364, 17.932], [6.672, 5.192, 21.597], [8.418, 4.067, 21.303], [1.418, 7.857, 22.694], [9.481, 3.092, 15.934], [3.445, 10.665, 15.762], [8.419, 6.595, 21.114], [1.423, 6.392, 19.005], [2.342, 7.449, 15.873], [3.006, 7.669, 18.589], [1.417, 1.348, 21.114], [3.14, 10.654, 19.64], [6.678, 10.443, 21.592], [6.423, 9.42, 17.07], [0.113, 6.247, 11.212], [8.505, 10.966, 17.097], [8.326, 0.933, 14.37], [1.56, 4.705, 17.838], [4.713, 5.515, 13.037], [5.086, 7.928, 16.649], [0.863, 6.808, 15.226], [4.718, 9.738, 18.117], [4.537, 1.541, 15.824], [8.367, 1.268, 12.574], [10.075, 0.333, 12.507], [4.918, 6.648, 14.888], [8.361, 8.866, 14.317], [5.148, 3.511, 13.389], [8.235, 5.577, 17.438], [1.708, 10.992, 14.216], [1.52, 9.855, 17.662], [9.267, 1.432, 15.704]]}, "run_times": ["melt and quench of 2 cells with the learned potential PET-MAD, 64 runs (162 atoms): 2,078 to 6,622 s each on 4 vCPUs (AMD EPYC, Intel Xeon).", "r²SCAN relaxation, 127 runs (162 atoms): 109 to 910 s each on 16 vCPUs (AMD EPYC, Intel Xeon).", "HSE06 single point, 3 runs (162 atoms): 580 to 706 s each on 16 vCPUs (AMD EPYC)."]}